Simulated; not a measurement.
{"formula": "CuAu6Sn", "space_group": "P4/mmm", "property": "Bader charges", "method": {"name": "r²SCAN, with Bader's analysis of the density", "program": "our DFT code", "known_error": "In our tests on over 100 crystals, our DFT code's and VASP's mean charges of an element differed by 0.01 e in the median, and by about 0.3 e at most, in perchlorates, where our DFT code's match a calculation with all the electrons."}, "notes": ["Sites are numbered by element in the order of the structure's list, and are given only where an element's atoms differ by 0.05 e or more.", "A Bader charge is not an oxidation state: in a salt it's usually smaller, and in an alloy it also counts how the atoms share the space.", "Our own script averages the atoms' charges, and gives any maximum of the density on a bond between two like atoms of a non-metal or metalloid to those atoms.", "Electrons between the atoms, as in an electride, count as an atom's unless the density has a maximum there.", "The values leave out spin–orbit coupling."], "structure": {"cell": {"a": 4.168, "c": 8.084}, "sites": [["Cu", "1a", 0, 0, 0], ["Au", "1c", 0.5, 0.5, 0], ["Au", "1d", 0.5, 0.5, 0.5], ["Au", "4i", 0, 0.5, 0.2333], ["Sn", "1b", 0, 0, 0.5]], "relaxed_in": "r²SCAN", "starting_structure": "a calculated one from the Alexandria database"}, "values": {"mean_charges_e": {"Cu": 0.42, "Au": -0.21, "Sn": 0.82}, "charges_of_unlike_sites_e": {"Au1": -0.1, "Au2": -0.31, "Au3": -0.21}, "mean_basin_volumes_Å3": {"Cu": 11.6, "Au": 18.6, "Sn": 17.1}}, "ground_state": {"method": "r²SCAN", "program": "our DFT code", "energy_above_hull_meV_per_atom": 67, "magnetic_order": "none"}, "run_times": {"this_property": ["Our DFT code, r²SCAN single point with Bader charges (8 atoms, 600 k-points): 37 s on 4 vCPUs (Intel Xeon)."]}}